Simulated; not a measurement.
{"formula": "Ag4TeS", "space_group": "Imma", "property": "plasma frequency and Fermi velocity", "method": {"name": "r²SCAN", "program": "The DFT code and BoltzTraP2 26.3.1", "known_error": "In our tests on 28 metals, its plasma frequencies missed the measured ones by 13% in the median and were mostly too high, most of all in the magnets Fe and FeSn, at 1.7 and 2.6 times the measured."}, "notes": ["The remaining notes are on the crystal's structure and ground state.", "r²SCAN puts Cu's and Ag's filled d levels too high, so such a compound's gap is typically 0.6 to 1.1 eV too narrow, and can close."], "caution": "Some of these results are doubtful; see the notes after them.", "structure": {"cell": {"a": 6.335, "b": 6.827, "c": 12.325}, "sites": [["Ag", "8f", 0.2357, 0, 0], ["Ag", "8g", 0.25, 0.0371, 0.25], ["Te", "4e", 0, 0.25, 0.6309], ["S", "4e", 0, 0.25, 0.1199]], "relaxed_in": "r²SCAN", "starting_structure": "a calculated one from the Alexandria database"}, "values": {"plasma_frequency_eV": null, "rms_fermi_velocity_1e5_m_per_s": null, "resistivity_times_mean_free_path_1e-16_ohm_m2": null}, "ground_state": {"method": "r²SCAN", "program": "dft", "energy_above_hull_meV_per_atom": 53, "magnetic_order": "none"}, "notes_on_the_results": {"notes": ["BoltzTraP2 interpolated the bands from 7223 irreducible k-points. The sums over the Fermi surface are at 300 K, without spin–orbit coupling. The plasma frequency is Drude's, unscreened. All electrons are taken to have one mean free path λ, which isn't calculated. Correlations that make electrons heavier are left out. The figures below failed a check, so they are only a guide, and aren't given as values.", "The plasma frequency is 0.34 eV along c, 0.33 along a and 0.27 along b, with a root mean square of 0.31. The root-mean-square velocity is 2.84 × 10⁵ m/s. On their own k-mesh, these sums have 0.010 states per eV and atom at the Fermi level.", "The resistivity times λ is 1300 × 10⁻¹⁶ Ω m² along a, 1400 along c and 2400 along b, with a harmonic mean of 1600. A product of over 999 isn't given as a value, since it is only rough, and the k-mesh's noise can make it far too low.", "With under 0.02 states per eV and atom at the Fermi level the sums are unsure, since the k-meshes may miss or misjudge such small pockets of carriers."]}, "run_times": {"this_property": ["r²SCAN single point with band energies, 20 runs (12 atoms, 180 k-points): from 10 s (bands at 58 k-points) to 51 s (bands at 903 k-points) on 16 vCPUs (AMD EPYC), summing to 11 min.", "BoltzTraP2, band interpolation and Boltzmann transport, 5 runs (12 atoms, 3 bands): from 2 s (58 irreducible k-points) to 37 s (2,533 irreducible k-points) on 4 vCPUs (AMD EPYC), summing to 49 s.", "BoltzTraP2, band interpolation and Boltzmann transport (12 atoms, 3 bands, 7,223 irreducible k-points): 3.0 min on 32 vCPUs (AMD EPYC).", "Together these used 4.6 vCPU-hours."]}}